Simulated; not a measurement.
{"property": "how strain changes a hop's barrier", "host": "zinc-blende InP", "formula": "InP", "defect": "an interstitial La", "symbol": "La_i", "method": "Plane-wave PAW DFT, in a supercell of 256 sites with one k-point away from Γ, Gaussian smearing of 0.01 eV and no symmetry, at 0 K and without vibrations, dispersion or spin–orbit coupling. The starts are the lowest form and the highest saddle of the lowest path for long-range travel that a search with elastic bands had found in r²SCAN, without strain and with an older build. r²SCAN relaxed the atoms to 0.005 eV/Å without strain, and to 0.01 at each strain of the series. The saddle, to twice those forces, came from a minimum-mode search that tested its curvature and order once but not its ends, and was mostly followed by relaxations across that mode and our own Newton steps along it. HSE06 and PBEsol each moved the atoms again, without strain. Each method has its own lattice and elastic constants, and its cutoff's middle is 450 eV in r²SCAN, 390 eV in HSE06 and 390 eV in PBEsol. Each relaxed cell was searched for lower electronic states. A strained one starts from the unstrained structure and magnetic order, so another form may come lower under strain. Dipoles come from the stress less the perfect supercell's, averaged over the defect's own symmetry. Charged formation energies have Kumagai and Oba's correction, with r²SCAN's static permittivity and its slope in the strain. Their dipoles take the band edge's own slope, in place of the program's estimated offset. A barrier is a plain difference of energies.", "known_error": "This kind missed its check against measurements. The main methods missed five measured migration volumes, all small, by 93% of their mean size on average. Only one was in a host with a gap, germanium, where r²SCAN has the right sign but over twice the size. No saddle's anisotropy was checked. A migration volume can depend on the supercell's size, mostly in oxides and Ge. In r²SCAN a larger supercell changed 13 of 77 migration volumes by over 10% and 0.5 Å³, with a median of 19% among those. Ten of them were among the 32 in oxides, and two among the five in Ge.", "definitions": "Strain and stress are positive in tension. The conventional cell's a lies along x and its b in the plane of x and y, and tensors are listed as xx, yy, zz, yz, xz and xy. The elastic dipole is minus the formation energy's slope in the strain, with the atoms' chemical potentials fixed. The relaxation volume is that energy's slope in the pressure, where 1 Å³ is 6.24 meV/GPa. It's the crystal's change of volume at a fixed number of sites. An atom's listed neighbours are only its nearest, and may leave out bonds that are over about a tenth longer. A charged defect's values depend on where its electrons go, and have the Fermi level tied to the valence band's top unless they name the conduction band. Where a strain splits either edge, dipoles and slopes take its mean. The barrier is the saddle's energy over the lowest form's, which needn't lie beside it, and leaves out the defect's formation. The migration dipole is the saddle's less the mean over the lowest form's orientations, and a positive migration volume means that pressure raises the barrier. Under biaxial strain the crystal is a film on the named plane with a free face, and under uniaxial stress a bar along the named direction with free sides, both by linear elasticity. Slopes are for the printed orientation under each equivalent plane or direction. The series takes at each sign the one that lowers the energy most, as if the defect could turn, and does so for the form and the saddle separately, so it gives the easiest copy of this hop, which needn't be enough for long-range travel. The barrier's slopes hold only while a strain splits the lowest form's orientations by less than kT.", "notes": ["Another saddle on the path lay within 0.15 eV of this one, and could become the highest under strain.", "Another form lay within 0.15 eV of the lowest, and could fall below it under strain.", "This charge needn't be the stable one at a given Fermi level."], "host_crystal": {"space_group": "F-43m", "a_b_c_Å": {"r²SCAN": [5.907, 5.907, 5.907], "HSE06": [5.902, 5.902, 5.902], "PBEsol": [5.878, 5.878, 5.878]}, "volume_per_atom_Å3": {"r²SCAN": 25.76, "HSE06": 25.7, "PBEsol": 25.39}, "bulk_modulus_GPa": {"r²SCAN": 68, "HSE06": 69, "PBEsol": 67}, "elastic_constants_in_r²SCAN_GPa": {"C11": 98, "C12": 53, "C44": 46}, "band_gap_eV": {"r²SCAN": 1.03, "HSE06": 1.36, "PBEsol": 0.57}, "gap_under_pressure_meV_per_GPa": {"r²SCAN": 85.5, "HSE06": 88.5, "PBEsol": 80.2}}, "lowest_form": {"charge": 3, "net_spin_μB": 0, "structure_in_r²SCAN": {"point_group_within_0.04_Å": "-43m", "in_words": "One La lies between the sites, with 4 P at 2.70 Å and 6 In at 3.26 Å. The host's other largest moves are In by 0.31 Å, In by 0.30 Å, In by 0.30 Å and In by 0.30 Å.", "nearest_atoms_Å": ["La 0.00 0.00 0.00", "P 1.56 1.56 1.56", "P 1.56 -1.56 -1.56", "P -1.56 1.56 -1.56", "P -1.56 -1.56 1.56", "In 0.00 0.00 3.26", "In 0.00 0.00 -3.26", "In 0.00 -3.26 0.00", "In 3.26 0.00 0.00", "In -3.26 0.00 0.00", "In 0.00 3.26 0.00"]}, "Bader_charges_and_volumes_in_r²SCAN": "La +1.44 e and 21.4 Å³; the perfect host's In +0.98 e and 21.6 Å³; the perfect host's P -0.98 e and 30.0 Å³", "elastic_dipole_eV": {"r²SCAN": [21.2, 21.2, 21.2, 0.0, 0.0, 0.0], "HSE06": [21.0, 21.0, 21.0, 0.0, 0.0, 0.0], "PBEsol": [19.9, 19.9, 19.9, 0.0, 0.0, 0.0]}, "relaxation_volume_Å3": {"r²SCAN": 49.7, "HSE06": 48.5, "PBEsol": 47.8}, "relaxation_volume_with_the_Fermi_level_at_the_conduction_band_Å3": {"r²SCAN": 90.8, "HSE06": 91.1, "PBEsol": 86.4}}, "saddle": {"charge": 3, "net_spin_μB": 0, "structure_in_r²SCAN": {"point_group_within_0.04_Å": "1", "in_words": "One La lies between the sites, with 2 P at 2.76 to 2.78 Å, 1 P at 2.95 Å, 3 In at 3.16 to 3.25 Å, 3 P at 3.23 to 3.34 Å and 1 In at 3.48 Å. One In lies between the sites, with 2 P at 2.42 to 2.49 Å, 1 P at 2.87 Å and 1 La at 3.48 Å. A site of In, which in the perfect crystal has 4 neighbours at a mean 2.56 Å, is empty, with 2 P at 2.64 to 2.74 Å and 2 P at 2.97 Å from its middle. The host's other largest moves are In by 0.47 Å, P by 0.42 Å, P by 0.41 Å and In by 0.40 Å.", "nearest_atoms_Å": ["In 0.54 0.22 -1.68", "La -0.85 -0.65 1.40", "P 2.03 2.12 -1.44", "P -1.40 -1.32 -1.42", "P 1.87 -1.11 1.75", "P -1.27 2.04 1.83", "P 1.72 -0.98 -4.00", "In -2.83 0.71 3.46", "In 0.56 -2.68 3.41", "P -1.15 -1.02 4.60", "In -2.97 -2.86 0.34", "P -4.06 -1.00 1.78", "P -1.13 -3.95 1.78"]}, "Bader_charges_and_volumes_in_r²SCAN": "La +1.65 e and 22.0 Å³; In +0.84 e and 23.0 Å³", "elastic_dipole_eV": {"r²SCAN": [19.2, 19.2, 17.3, 1.3, 0.6, -1.4], "HSE06": [19.1, 19.1, 17.2, 1.1, 0.5, -1.4], "PBEsol": [17.6, 17.6, 15.6, 1.1, 0.9, -1.1]}, "relaxation_volume_Å3": {"r²SCAN": 43.6, "HSE06": 42.8, "PBEsol": 40.6}, "relaxation_volume_with_the_Fermi_level_at_the_conduction_band_Å3": {"r²SCAN": 84.7, "HSE06": 85.3, "PBEsol": 79.2}}, "hop": {"largest_moves_between_its_ends": "In by (-0.3, -0.3, -2.6) Å and La by (0.9, 0.9, -0.9) Å", "barrier_eV": {"r²SCAN": 0.83, "HSE06": 0.95, "PBEsol": 0.88}, "migration_dipole_eV": {"r²SCAN": [-1.9, -1.9, -3.9, 1.3, 0.6, -1.4], "HSE06": [-1.8, -1.8, -3.8, 1.1, 0.5, -1.4], "PBEsol": [-2.3, -2.3, -4.3, 1.1, 0.9, -1.1]}, "migration_volume_Å3": {"r²SCAN": -6.1, "HSE06": -5.8, "PBEsol": -7.2}, "slopes_of_the_barrier": {"meV_per_%_of_biaxial_strain": {"(0 0 1)": {"r²SCAN": -4, "HSE06": -4, "PBEsol": -1}, "(0 1 0), (1 0 0)": {"r²SCAN": 37, "HSE06": 36, "PBEsol": 40}}, "meV_per_%_of_strain_under_uniaxial_stress": {"[1 1 0], [1 0 1]": {"r²SCAN": 12, "HSE06": 13, "PBEsol": 10}, "[1 -1 0]": {"r²SCAN": -16, "HSE06": -16, "PBEsol": -11}, "[1 0 -1]": {"r²SCAN": 25, "HSE06": 23, "PBEsol": 29}, "[0 1 1]": {"r²SCAN": 5, "HSE06": 7, "PBEsol": 9}, "[0 1 -1]": {"r²SCAN": 31, "HSE06": 29, "PBEsol": 31}}}, "classical_rates_with_an_assumed_prefactor_of_1e13_per_s": {"at_400_°C": {"log10_of_hops_per_s": {"r²SCAN": 6.8, "HSE06": 5.9, "PBEsol": 6.4}, "factor_at_1_GPa_of_pressure": {"r²SCAN": 1.9, "HSE06": 1.9, "PBEsol": 2.2}, "range_of_the_methods_in_decades": 0.9}}}, "agreement_of_the_methods": "Each of the defect's volumes and slopes has 3 methods. Of the 11 that aren't close to zero, they agree on every sign, and their range is a median 9% of the largest size.", "series_in_r²SCAN": {"hydrostatic_pressure": {"volume_change_%": [-1.5, 0.0, 1.5], "pressure_GPa": [1.06, 0.0, -0.99], "lowest_form": {"mean_distance_from_La_to_its_4_nearest_P_Å": [2.689, 2.699, 2.709]}, "saddle": {"mean_distance_from_La_to_its_3_nearest_P_Å": [2.819, 2.831, 2.84]}, "barrier_eV": [0.786, 0.828, 0.864]}, "biaxial_strain_on_(0 0 1)_unless_another_is_named": {"strain_%": [-2.0, -1.0, 0.0, 1.0, 2.0], "stress_GPa": [-1.98, -0.96, 0.0, 0.9, 1.75], "volume_change_per_unit_strain": 0.91, "lowest_form": {"mean_distance_from_La_to_its_4_nearest_P_Å": [2.688, 2.694, 2.699, 2.705, 2.711]}, "saddle": {"plane": ["(0 1 0)", "(0 1 0)", null, "(0 0 1)", "(0 0 1)"], "mean_distance_from_La_to_its_3_nearest_P_Å": [2.814, 2.823, 2.831, 2.835, 2.837]}, "barrier_eV": [0.737, 0.786, 0.828, 0.82, 0.805]}, "uniaxial_stress_along_[1 1 0]_unless_another_is_named": {"strain_%": [-1.0, 0.0, 1.0], "stress_GPa": [-0.94, 0.0, 0.91], "volume_change_per_unit_strain": 0.45, "lowest_form": {"mean_distance_from_La_to_its_4_nearest_P_Å": [2.697, 2.699, 2.702]}, "saddle": {"direction": ["[0 1 -1]", null, "[1 -1 0]"], "mean_distance_from_La_to_its_3_nearest_P_Å": [2.829, 2.831, 2.837]}, "barrier_eV": [0.794, 0.828, 0.809]}}, "run_times": ["r²SCAN relaxation and search for lower states of the perfect supercell, in the DFT code (256 atoms): 167 s on 32 vCPUs (AMD EPYC).", "r²SCAN relaxation and search for lower states, in the DFT code (257 atoms): 292 s on 32 vCPUs (AMD EPYC).", "r²SCAN relaxations and searches for lower states under strain of the perfect supercell, in the DFT code, 6 runs (256 atoms): 262 to 529 s each on 32 vCPUs (AMD EPYC).", "r²SCAN relaxations and searches for lower states under strain, in the DFT code (257 atoms): 1,423 s on 32 vCPUs (AMD EPYC).", "r²SCAN saddle search and search for lower states, in the DFT code (257 atoms): 1,204 s on 32 vCPUs (Intel Xeon).", "r²SCAN saddle searches and searches for lower states under strain, in the DFT code (257 atoms): 2,276 s on 32 vCPUs (Intel Xeon).", "HSE06 relaxation and search for lower states of the perfect supercell, in the DFT code (256 atoms): 72 s on one H200.", "HSE06 relaxation and search for lower states, in the DFT code (257 atoms): 71 s on one H100.", "HSE06 saddle search and search for lower states, in the DFT code (257 atoms): 74 s on one H100.", "PBEsol relaxation and search for lower states of the perfect supercell, in the DFT code (256 atoms): 129 s on 32 vCPUs (AMD EPYC).", "PBEsol relaxation and search for lower states, in the DFT code (257 atoms): 214 s on 32 vCPUs (AMD EPYC 9755).", "PBEsol saddle search and search for lower states, in the DFT code (257 atoms): 781 s on 32 vCPUs (Intel Xeon)."]}